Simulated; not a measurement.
{"formula": "PrV2Al20", "space_group": "Fd-3m", "property": "surface energy and work function", "of": {"face": "(1 1 0)", "termination": "1.5 Al (out of 5 Al), with half a plane of VAl at 1.18 Å, 2 Al at 1.37 Å, 3.5 Al (out of 5 Al) at 2.34 Å and PrVAl5 at 3.74 Å beneath it as cut"}, "method": {"name": "r²SCAN on a slab", "program": "our DFT code", "known_error": "In our r²SCAN tests, work functions were 0.2 eV too low on average and up to 0.7 (37 faces of 16 crystals), and five elements' mean surface energies within 21% of measurement; compounds' are untested."}, "notes": ["The surface stress is rough: in our test on one face of a metal, it went from 0.8 to 1.9 N/m with the mesh and the thickness.", "The cut isn't flat, but goes round some atoms.", "The cut breaks 40.6 Al–Al (2.69 to 3.10 Å), 10.8 Pr–Al (3.13 to 3.22 Å) and 4.1 V–Al (2.56 Å) bonds per nm², for the two new faces together.", "The slab is bare and stoichiometric. A learned potential (PET-OMat) chose its cut and starting positions, from which r²SCAN relaxed it, with its middle held. A reconstruction may have been missed, and no other thickness was tried.", "The remaining notes are on the crystal's structure and ground state.", "Pr is calculated as trivalent, with its 4f electrons held in the core, so their moment and levels are left out. Its PAW file is pslibrary's, regenerated with an added f projector that was set by agreement with VASP."], "structure": {"origin_choice": 2, "cell": {"a": 14.465}, "sites": [["Pr", "8a", 0.125, 0.125, 0.125], ["V", "16d", 0.5, 0.5, 0.5], ["Al", "16c", 0, 0, 0], ["Al", "48f", 0.4872, 0.125, 0.125], ["Al", "96g", 0.0584, 0.0584, 0.3269]], "relaxed_in": "r²SCAN", "starting_structure": "a calculated one from the Materials Project", "slab": {"atoms": 92, "thickness_A": 10.2, "surface_cell": {"a": 10.23, "b": 14.46, "gamma": 90.0}}}, "values": {"surface_energy_J_per_m2": 1.29, "work_function_eV": 4.27, "tensile_surface_stress_averaged_over_directions_N_per_m": 1.8, "outer_atoms_move_out_from_slab_middle_A": {"Al": -0.18}}, "ground_state": {"method": "r²SCAN", "program": "our DFT code", "energy_above_hull_meV_per_atom": 0, "magnetic_order_without_4f_moments": "none"}, "run_times": {"this_property": ["The learned potential PET-OMat, first guess at the structure, which DFT may not use (46 atoms): 11 s on 4 vCPUs (AMD EPYC).", "The learned potential PET-OMat, screening and relaxations of candidate slabs, 4 runs: from 74 s (at most 112 atoms, 1 face) to 5.0 min (at most 200 atoms, 4 faces) on 16 vCPUs (AMD EPYC), summing to 9.8 min.", "Our DFT code, r²SCAN relaxation in a fixed cell, 5 runs (92 atoms, cell with vacuum): from 56 s (16 k-points, 6 steps) to 1.8 min (16 k-points, 5 steps) on 16 vCPUs (AMD EPYC), summing to 7.0 min.", "Our DFT code, r²SCAN single point, 8 runs: from 51 s (92 atoms, 36 k-points, cell with vacuum) to 1.9 min (92 atoms, 24 k-points, cell with vacuum) on 16 vCPUs (AMD EPYC), summing to 11 min.", "Together these used 7.3 vCPU-hours.", "These runs were for 5 cuts of its faces together."]}}